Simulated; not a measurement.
{"formula": "Sc2Mg3Ag2", "space_group": "C2/m", "property": "Bader charges", "method": {"name": "r²SCAN, with Bader's analysis of the density", "program": "our DFT code", "known_error": "In our tests on over 100 crystals, our DFT code's and VASP's mean charges of an element differed by 0.01 e in the median, and by about 0.3 e at most, in perchlorates, where our DFT code's match a calculation with all the electrons."}, "notes": ["Sites are numbered by element in the order of the structure's list, and are given only where an element's atoms differ by 0.05 e or more.", "A Bader charge is not an oxidation state: in a salt it's usually smaller, and in an alloy it also counts how the atoms share the space.", "Our own script averages the atoms' charges, and gives any maximum of the density on a bond between two like atoms of a non-metal or metalloid to those atoms.", "Electrons between the atoms, as in an electride, count as an atom's unless the density has a maximum there."], "caution": "The crystal's structure or ground state is in some doubt; see the notes after the results.", "structure": {"cell": {"a": 10.639, "b": 3.699, "c": 7.716, "beta": 96.06}, "sites": [["Sc", "4i", 0.3712, 0, 0.6353], ["Mg", "2a", 0, 0, 0], ["Mg", "4i", 0.2991, 0, 0.1407], ["Ag", "4i", 0.0874, 0, 0.6448]], "relaxed_in": "r²SCAN", "starting_structure": "a calculated one from the Alexandria database"}, "values": {"mean_charges_e": {"Sc": 1.44, "Mg": 0.67, "Ag": -2.45}, "charges_of_unlike_sites_e": {"Mg1": 0.96, "Mg2": 0.53}, "mean_basin_volumes_Å3": {"Sc": 14.4, "Mg": 15.7, "Ag": 37.5}}, "ground_state": {"method": "r²SCAN", "program": "our DFT code", "energy_above_hull_meV_per_atom": 64, "magnetic_order": "none"}, "notes_on_the_results": {"notes": ["The remaining notes are on the crystal's structure and ground state.", "The crystal's relaxation moved far from the starting structure."]}, "run_times": {"this_property": ["Our DFT code, r²SCAN single point with Bader charges (7 atoms, 588 k-points): 11 s on 16 vCPUs (AMD EPYC)."]}}